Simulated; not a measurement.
{"formula": "GdSi2", "space_group": "I4_1/amd", "property": "Bader charges", "method": {"name": "r²SCAN, with Bader's analysis of the density", "program": "our DFT code", "known_error": "In our tests on over 100 crystals, our DFT code's and VASP's mean charges of an element differed by 0.01 e in the median, and by about 0.3 e at most, in perchlorates, where our DFT code's match a calculation with all the electrons."}, "notes": ["A Bader charge is not an oxidation state: in a salt it's usually smaller, and in an alloy it also counts how the atoms share the space.", "Our own script averages the atoms' charges, and gives any maximum of the density on a bond between two like atoms of a non-metal or metalloid to those atoms.", "Electrons between the atoms, as in an electride, count as an atom's unless the density has a maximum there.", "The remaining notes are on the crystal's structure and ground state.", "r²SCAN can choose the wrong magnetic order in a metal."], "caution": "The crystal's structure or ground state is in some doubt; see the notes after the results.", "values": {"mean_charges_e": {"Gd": 1.48, "Si": -0.74}, "mean_basin_volumes_Å3": {"Gd": 17.7, "Si": 20.3}}, "structure": {"origin_choice": 2, "cell": {"a": 4.077, "c": 14.03}, "sites": [["Gd", "4a", 0, 0.75, 0.125], ["Si", "8e", 0, 0.25, 0.2912]], "relaxed_in": "r²SCAN", "starting_structure": "a calculated one from the Materials Project"}, "ground_state": {"method": "r²SCAN", "program": "our DFT code", "energy_above_hull_meV_per_atom": 41, "magnetic_order": "antiferromagnetic"}, "notes_on_the_results": {"notes": ["The remaining notes are on the crystal's structure and ground state.", "In its magnetic order, a distortion strains the crystal by up to 0.5%, which is averaged out in the structure that is given."]}, "run_times": {"this_property": ["Our DFT code, r²SCAN single point with Bader charges (12 atoms, 432 k-points, spin-polarised): 34 s on 16 vCPUs (AMD EPYC)."]}}